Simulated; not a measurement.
{"material": "A free film of brookite (Pbca) TiO2 with (100) faces, 8 layers of cations thick, at its crystal's own lattice, bare", "series": ["A free film of brookite (Pbca) TiO2 with (100) faces, at its crystal's own lattice, bare. What changes is the thickness."], "method": "Plane-wave PAW DFT in VASP 6.6.1, with static nuclei and a 600 eV cutoff, on a neutral periodic film of Ti16O32 with 14 Å of vacuum and a dipole correction. It was cut from the crystal's r²SCAN+rVV10 structure (indexed on a cell of 9.167, 5.441 and 5.123 Å at 90.0°, 90.0° and 90.0°), with a face of 5.123 × 5.441 Å at 90.0°. Energies are on a 2×2 k-mesh that is shifted off Γ. Levels are on a 2×2 one with Γ, which can miss a band's edge, and so are HSE06's energies, as differences from r²SCAN+rVV10's. One-shot HSE06 is HSE06's energy and levels on r²SCAN+rVV10's orbitals, without self-consistency. There is no vibrational energy, substrate or electrode. The learned potential PET-MAD, with an electrostatic term of ours, relaxed 318 arrangements of a face on 2 cuts between the layers of cations, with the inside held, and then 18 whole films. With its steps, r²SCAN+rVV10 relaxed 2 structures, and this is the lowest that keeps the phase. The others ended +0.17 eV from it. No larger cell was searched, and no other phase unless the film fell into it. Every atom was free, with no symmetry. The other functionals' values are single points on that structure and on its crystal's. By our own marks, a film keeps its phase if at most a twentieth of its middle layers' bonds break, as few are new, and as vectors they lie within 0.35 Å of the crystal's on average. A bond that moves by over 1.2 Å counts as broken.", "known_errors": ["r²SCAN+rVV10's bare surface energies, as means over Wulff shapes, against 17 measured on oxides, nearly all by calorimetry on powders: 28% off on average (our mark is 25%), and 7 are too large in size; the changes between them are 79% off (mark 50%), and 37 of 49 go the right way. This missed our marks. The measurements disagree too: monoclinic ZrO2 has 3.45 J/m² by its heat of solution (Radha et al., 2009), and 1.93 by that of adsorbing water (Drazin and Castro, 2015).", "r²SCAN+rVV10's shifts of the outer atoms, against 18 from diffraction on TiO2, Al2O3, MgO and ZnO: 64% off on average (our mark is 40%), and 12 are too large in size; 16 of 18 have the right sign. This missed our marks.", "The crystals' ionisation energies in HSE06, one-shot or self-consistent, against 9 from photoemission on oxides and GaN: 7% off on average (our mark is 10%), and 3 are too large in size; the changes between them are 71% off (mark 50%), and 24 of 27 go the right way. This missed our marks.", "A search with twice the effort, from another seed, found a lower form, by over 0.02 J/m², in 0 of 40 bare films that keep their phase. The largest gain was 0.00 J/m², or 0% of their mean surface energy.", "The records give the forms so found, but a film with no such start may have missed as much.", "In PBEsol, Quantum ESPRESSO's energies for each area differ from VASP's by 1.1% on average, in 82 of our bare films.", "On average over the 83 of our bare TiO2 films that had both, one-shot HSE06 differs from self-consistent HSE06 by 1.2% in the energy for each area, -0.04 eV (-0.4%) in the ionisation energy and +0.40 eV (+10.1%) in the gap.", "All these functionals put the anatase, brookite and α-PbO₂-type crystals under rutile, but calorimetry has the first two 27 and 7 meV per cation over it (Ranade et al., 2002), so comparisons of TiO2's phases are biased against rutile."], "thickness_at_the_crystal's_density_nm": 1.83, "r²SCAN+rVV10_phase": "Of the 60 bonds that its middle has as cut, it has broken 0, and it has made 0 new. As vectors they lie 0.05 Å from the crystal's. The coordination there is 5.8. So it keeps its phase.", "energies": {"about": "The film's energy over that of its crystal, for the area of its two faces, so it's their mean.", "surface_energy_J_per_m2": {"r²SCAN+rVV10": 1.374, "r²SCAN": 1.154, "PBEsol": 1.01, "LDA": 1.207, "one-shot HSE06": 0.974, "HSE06": 0.984, "spread_as_percent_of_the_main_value": 29}, "the_compound's_usual_phase": "rutile (P4₂/mnm)", "the_film's_energy_over_that_phase's_crystal_meV_per_cation": {"r²SCAN+rVV10": 283.0, "r²SCAN": 222.2, "PBEsol": 177.7, "LDA": 230.9, "one-shot HSE06": 169.2, "HSE06": 172.4}, "its_own_crystal's_part_of_that_meV_per_cation": {"r²SCAN+rVV10": -15.8, "r²SCAN": -28.7, "PBEsol": -41.9, "LDA": -31.7, "one-shot HSE06": -42.7, "HSE06": -41.7}}, "r²SCAN+rVV10_stress": {"about": "The film's stress beyond its crystal's, as the mean of its two faces. It's positive where a face would shrink, and x is along the cell's first axis.", "surface_stress_N_per_m": {"xx": -4.46, "yy": -1.37, "xy": 0.0}}, "levels_eV": {"the_top's_vacuum_over_the_bottom's": {"r²SCAN+rVV10": -0.02, "r²SCAN": -0.02, "PBEsol": -0.02, "LDA": -0.02, "HSE06": -0.02}, "about_the_edges": "Against the vacuum beside each face. The film's own edges are its last filled and first empty levels, wherever in the film they lie. The crystal's edges are those of the bulk, placed by the mean potential at the middle layers' cations, so they leave out surface states and confinement.", "the_film's_own_edges": {"r²SCAN+rVV10": {"top": {"ionisation_energy": 8.04, "electron_affinity": 5.34}, "bottom": {"ionisation_energy": 8.05, "electron_affinity": 5.36}, "gap": 2.7}, "one-shot HSE06": {"top": {"ionisation_energy": 8.74, "electron_affinity": 4.51}, "bottom": {"ionisation_energy": 8.76, "electron_affinity": 4.52}, "gap": 4.23}, "HSE06": {"top": {"ionisation_energy": 8.8, "electron_affinity": 4.95}, "bottom": {"ionisation_energy": 8.82, "electron_affinity": 4.97}, "gap": 3.85}}, "the_crystal's_edges": {"r²SCAN+rVV10": {"top": {"ionisation_energy": 7.98, "electron_affinity": 5.26}, "bottom": {"ionisation_energy": 7.99, "electron_affinity": 5.28}, "gap": 2.72}, "one-shot HSE06": {"top": {"ionisation_energy": 8.69, "electron_affinity": 4.45}, "bottom": {"ionisation_energy": 8.71, "electron_affinity": 4.46}, "gap": 4.25}, "HSE06": {"top": {"ionisation_energy": 8.75, "electron_affinity": 4.88}, "bottom": {"ionisation_energy": 8.76, "electron_affinity": 4.9}, "gap": 3.86}}}, "r²SCAN+rVV10_structure": {"about": "Coordinations are Hoppe's effective ones, with their weighted bond lengths. An anion's charge is Bader's, with its hydrogens'. A face's anions are those down to 1.2 Å under its outer layer of cations.", "space_group_within_0.05_A": "Pca2_1", "its_cut_leaves_two_like_faces": true, "the_crystal": {"coordination": 5.8, "bond_A": 1.943, "bader_charge_e": 2.35, "anions": ["16 O on 3 cations at 1.96 Å, -1.18 e"]}, "layers_of_cations_from_the_top": {"coordination": [4.3, 5.9, 5.8, 5.8, 5.8, 5.8, 5.9, 4.3], "bond_A": [1.852, 1.94, 1.943, 1.943, 1.943, 1.943, 1.94, 1.852], "bader_charge_e": [2.24, 2.35, 2.35, 2.35, 2.35, 2.35, 2.35, 2.24]}, "spacings_between_them_A": [2.282, 2.217, 2.35, 2.215, 2.35, 2.217, 2.282], "their_changes_from_the_crystal's_percent": [-3.5, -0.1, -0.6, -0.2, -0.6, -0.1, -3.5], "each_face's_anions_and_any_foreign_ones_inside": {"top": ["2 O on 2 cations at 1.83 Å, -1.07 e", "4 O on 3 cations at 1.95 Å, -1.17 e"], "bottom": ["2 O on 2 cations at 1.83 Å, -1.07 e", "4 O on 3 cations at 1.95 Å, -1.17 e"]}, "cell_A": [[5.123, 0.0, 0.0], [0.0, 5.441, 0.0], [0.0, 0.0, 31.9]], "fractional_positions": {"O": "0.5503 0.8516 0.7809; 0.0503 0.6536 0.7809; 0.3266 0.3473 0.7143; 0.8265 0.1581 0.7143; 0.1913 0.8520 0.7136; 0.6912 0.6535 0.7136; 0.4631 0.1129 0.6488; 0.9631 0.3924 0.6488; 0.9634 0.8955 0.6374; 0.4634 0.6098 0.6374; 0.8137 0.6520 0.5742; 0.3137 0.8533 0.5742; 0.6823 0.1511 0.5689; 0.1822 0.3542 0.5689; 0.0343 0.1126 0.5056; 0.5343 0.3926 0.5056; 0.5344 0.8925 0.4944; 0.0344 0.6127 0.4944; 0.1822 0.8543 0.4311; 0.6823 0.6510 0.4311; 0.3137 0.3533 0.4258; 0.8136 0.1520 0.4258; 0.4633 0.1098 0.3626; 0.9633 0.3955 0.3626; 0.9629 0.8924 0.3512; 0.4629 0.6129 0.3512; 0.6910 0.1534 0.2864; 0.1911 0.3520 0.2864; 0.8263 0.6581 0.2857; 0.3264 0.8473 0.2857; 0.0500 0.1535 0.2191; 0.5501 0.3517 0.2191", "Ti": "0.3388 0.6416 0.7494; 0.8388 0.8638 0.7494; 0.1315 0.1185 0.6779; 0.6315 0.3870 0.6779; 0.6411 0.9005 0.6084; 0.1411 0.6049 0.6084; 0.3609 0.1011 0.5347; 0.8609 0.4042 0.5347; 0.3609 0.6011 0.4653; 0.8609 0.9042 0.4653; 0.1410 0.1049 0.3916; 0.6410 0.4006 0.3916; 0.6313 0.8870 0.3221; 0.1313 0.6185 0.3221; 0.8386 0.3638 0.2506; 0.3386 0.1415 0.2506"}}, "run_times": ["a crystal's r²SCAN+rVV10 relaxation in VASP, with steps from PET-MAD (24 atoms): 976 s on 16 vCPUs (Intel Xeon).", "a search of the faces with the learned potential PET-MAD, 2 runs (48 atoms): 236 to 385 s each on 16 vCPUs (AMD EPYC, Intel Xeon).", "a film's r²SCAN+rVV10 relaxation in VASP, with steps from PET-MAD, 2 runs (48 atoms): 1,678 to 2,081 s each on 16 vCPUs (AMD EPYC).", "a film's single points in VASP, in r²SCAN+rVV10, r²SCAN, PBEsol and the LDA, with Bader's charges by critic2 (48 atoms): 1,339 s on 16 vCPUs (AMD EPYC).", "a film's one-shot HSE06 single point in VASP, after one in r²SCAN+rVV10 (48 atoms): 864 s on 16 vCPUs (AMD EPYC).", "a film's HSE06 single point in VASP, after one in r²SCAN+rVV10 (48 atoms): 6,112 s on 32 vCPUs (AMD EPYC).", "a crystal's single points in VASP, in r²SCAN+rVV10, r²SCAN, PBEsol and the LDA, with Bader's charges by critic2, 2 runs (6 to 24 atoms): 170 to 459 s each on 8 vCPUs (AMD EPYC).", "a crystal's one-shot HSE06 single point in VASP, after one in r²SCAN+rVV10, 2 runs (24 atoms): 167 to 318 s each on 16 vCPUs (AMD EPYC).", "a crystal's HSE06 single point in VASP, after one in r²SCAN+rVV10, 3 runs (6 to 24 atoms): 2,179 to 6,388 s each on 32 vCPUs (AMD EPYC).", "a crystal's single points in VASP, in r²SCAN+rVV10, r²SCAN, PBEsol and the LDA, with Bader's charges by critic2 (24 atoms): 640 s on 16 vCPUs (AMD EPYC).", "a crystal's r²SCAN+rVV10 relaxation in VASP, with steps from PET-MAD (6 atoms): 218 s on 8 vCPUs (AMD EPYC).", "a crystal's one-shot HSE06 single point in VASP, after one in r²SCAN+rVV10 (6 atoms): 351 s on 8 vCPUs (AMD EPYC)."]}